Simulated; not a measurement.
{"series": "Ions by the loss of X from SiCl2X2, in the gas", "what_changes": "the ligand X", "about": "These values are gathered from the members' own records, and the series may have further members that aren't given here. A pair of members is compared in the methods that have both. The methods disagree on it if two put it in opposite orders, each by more than any stated margin, and it's otherwise too close to tell if one is within that margin. Signs are counted likewise. A percentage is null where the mean size is within the margin. Agreement between methods doesn't show that they're right.", "quantities": [{"quantity": "the threshold at 0 K of dissociative attachment, with the electron on what is lost, in eV", "methods_and_checks": ["A threshold is the least energy that an electron has to bring for the parts at rest, with no barrier or resonance calculated, and a negative one means that the step gives out energy. Single points in PySCF, in a triple-zeta basis with diffuse functions (quadruple zeta for CCSD(T)), on ωB97X-D3(BJ) structures, with a shared spin–orbit shift and, unless the value is vertical, zero-point energy. A member may never have been made. Each ion has the lowest form that any start reached. Other isomers weren't searched for, and may lie lower. Thresholds of attachment aren't checked against measurements."], "members": [{"member": "e⁻ + SiH2Cl2 → SiHCl2 + H⁻ (X = H)", "ωB97M-V": 3.14, "PBE0-D3(BJ)": 3.09, "r²SCAN-D4": 2.99, "B2GP-PLYP-D3(BJ)": 3.29, "CCSD(T)": 3.19}, {"member": "e⁻ + SiMe2Cl2 → SiMeCl2 + CH3⁻ (X = Me)", "ωB97M-V": 4.01, "PBE0-D3(BJ)": 3.91, "r²SCAN-D4": 3.78, "B2GP-PLYP-D3(BJ)": 3.95, "CCSD(T)": 3.94}, {"member": "e⁻ + SiEt2Cl2 → SiEtCl2 + C2H5⁻ (X = Et)", "ωB97M-V": 4.12, "PBE0-D3(BJ)": 4.02, "r²SCAN-D4": 3.89, "B2GP-PLYP-D3(BJ)": 4.07, "CCSD(T)": 4.07}, {"member": "e⁻ + SiF2Cl2 → SiFCl2 + F⁻ (X = F)", "ωB97M-V": 3.44, "PBE0-D3(BJ)": 3.26, "r²SCAN-D4": 3.3, "B2GP-PLYP-D3(BJ)": 3.33, "CCSD(T)": 3.49}, {"member": "e⁻ + SiCl2Br2 → SiCl2Br + Br⁻ (X = Br)", "ωB97M-V": 0.62, "PBE0-D3(BJ)": 0.52, "r²SCAN-D4": 0.43, "B2GP-PLYP-D3(BJ)": 0.58, "CCSD(T)": 0.59}, {"member": "e⁻ + SiCl2I2 → SiCl2I + I⁻ (X = I)", "ωB97M-V": 0.04, "PBE0-D3(BJ)": -0.02, "r²SCAN-D4": -0.15, "B2GP-PLYP-D3(BJ)": 0.06, "CCSD(T)": 0.01}, {"member": "e⁻ + SiCl2(NH2)2 → SiCl2(NH2) + NH2⁻ (X = NH2, amido)", "ωB97M-V": 4.15, "PBE0-D3(BJ)": 4.02, "r²SCAN-D4": 3.9, "B2GP-PLYP-D3(BJ)": 4.05, "CCSD(T)": 4.06}, {"member": "e⁻ + SiCl2(NMe2)2 → SiCl2(NMe2) + NMe2⁻ (X = NMe2, dimethylamido)", "ωB97M-V": 3.77, "PBE0-D3(BJ)": 3.56, "r²SCAN-D4": 3.39, "B2GP-PLYP-D3(BJ)": 3.71, "CCSD(T)": 3.76}, {"member": "e⁻ + SiCl2(OH)2 → SiCl2(OH) + OH⁻ (X = OH, hydroxo)", "ωB97M-V": 3.98, "PBE0-D3(BJ)": 3.84, "r²SCAN-D4": 3.79, "B2GP-PLYP-D3(BJ)": 3.86, "CCSD(T)": 3.93}], "agreement": {"margin": 0.05, "all methods": {"on_each_member's_sign": {"agree": 8, "disagree": 1}, "on_each_pair's_order": {"agree": 33, "disagree": 0, "too_close_to_tell": 3}}, "PBE0-D3(BJ) against ωB97M-V": {"on_each_member's_sign": {"agree": 8, "disagree": 0, "too_close_to_tell": 1}, "on_each_pair's_order": {"agree": 34, "disagree": 0, "too_close_to_tell": 2}, "mean_difference": -0.119, "mean_absolute_difference_as_percent_of_the_mean_size": 3.9, "mean_absolute_difference_in_changes_between_members_as_percent_of_their_mean_size": 3.8}, "r²SCAN-D4 against ωB97M-V": {"on_each_member's_sign": {"agree": 8, "disagree": 0, "too_close_to_tell": 1}, "on_each_pair's_order": {"agree": 34, "disagree": 0, "too_close_to_tell": 2}, "mean_difference": -0.217, "mean_absolute_difference_as_percent_of_the_mean_size": 7.2, "mean_absolute_difference_in_changes_between_members_as_percent_of_their_mean_size": 4.7}, "B2GP-PLYP-D3(BJ) against ωB97M-V": {"on_each_member's_sign": {"agree": 8, "disagree": 0, "too_close_to_tell": 1}, "on_each_pair's_order": {"agree": 33, "disagree": 0, "too_close_to_tell": 3}, "mean_difference": -0.0411, "mean_absolute_difference_as_percent_of_the_mean_size": 2.6, "mean_absolute_difference_in_changes_between_members_as_percent_of_their_mean_size": 5.5}, "CCSD(T) against ωB97M-V": {"on_each_member's_sign": {"agree": 8, "disagree": 0, "too_close_to_tell": 1}, "on_each_pair's_order": {"agree": 34, "disagree": 0, "too_close_to_tell": 2}, "mean_difference": -0.0256, "mean_absolute_difference_as_percent_of_the_mean_size": 1.6, "mean_absolute_difference_in_changes_between_members_as_percent_of_their_mean_size": 3.5}}}, {"quantity": "the threshold at 0 K of dissociative ionisation, in eV", "methods_and_checks": ["A threshold is the least energy that an electron has to bring for the parts at rest, with no barrier or resonance calculated, and a negative one means that the step gives out energy. Single points in PySCF, in a triple-zeta basis with diffuse functions (quadruple zeta for CCSD(T)), on ωB97X-D3(BJ) structures, with a shared spin–orbit shift and, unless the value is vertical, zero-point energy. A member may never have been made. Each ion has the lowest form that any start reached. Other isomers weren't searched for, and may lie lower. The check that follows covers only the members that are marked as within it. On 16 measured thresholds of dissociative ionisation (of halomethanes, three hydrides and three carbonyls), ωB97M-V is off by a mean of 0.25 eV (2.1%), which passes the limit of 3% that was set beforehand, as do its trends."], "members": [{"member": "e⁻ + SiH2Cl2 → SiHCl2⁺ + H + 2 e⁻ (X = H)", "ωB97M-V": 11.59, "PBE0-D3(BJ)": 11.57, "r²SCAN-D4": 11.6, "B2GP-PLYP-D3(BJ)": 11.56, "CCSD(T)": 11.69}, {"member": "e⁻ + SiMe2Cl2 → SiMeCl2⁺ + CH3 + 2 e⁻ (X = Me)", "ωB97M-V": 11.19, "PBE0-D3(BJ)": 11.16, "r²SCAN-D4": 11.01, "B2GP-PLYP-D3(BJ)": 11.13, "CCSD(T)": 11.25}, {"member": "e⁻ + SiEt2Cl2 → SiEtCl2⁺ + C2H5 + 2 e⁻ (X = Et)", "ωB97M-V": 10.9, "PBE0-D3(BJ)": 10.84, "r²SCAN-D4": 10.69, "B2GP-PLYP-D3(BJ)": 10.85, "CCSD(T)": 11.0}, {"member": "e⁻ + SiF2Cl2 → SiFCl2⁺ + F + 2 e⁻ (X = F)", "ωB97M-V": 14.82, "PBE0-D3(BJ)": 14.74, "r²SCAN-D4": 14.86, "B2GP-PLYP-D3(BJ)": 14.82, "CCSD(T)": 14.95}, {"member": "e⁻ + SiCl2Br2 → SiCl2Br⁺ + Br + 2 e⁻ (X = Br)", "ωB97M-V": 11.53, "PBE0-D3(BJ)": 11.63, "r²SCAN-D4": 11.64, "B2GP-PLYP-D3(BJ)": 11.55, "CCSD(T)": 11.59}, {"member": "e⁻ + SiCl2I2 → SiCl2I⁺ + I + 2 e⁻ (X = I)", "ωB97M-V": 10.5, "PBE0-D3(BJ)": 10.64, "r²SCAN-D4": 10.56, "B2GP-PLYP-D3(BJ)": 10.54, "CCSD(T)": 10.52}, {"member": "e⁻ + SiCl2(NH2)2 → SiCl2(NH2)⁺ + NH2 + 2 e⁻ (X = NH2, amido)", "ωB97M-V": 11.7, "PBE0-D3(BJ)": 11.64, "r²SCAN-D4": 11.55, "B2GP-PLYP-D3(BJ)": 11.65, "CCSD(T)": 11.75}, {"member": "e⁻ + SiCl2(NMe2)2 → SiCl2(NMe2)⁺ + NMe2 + 2 e⁻ (X = NMe2, dimethylamido)", "ωB97M-V": 10.8, "PBE0-D3(BJ)": 10.69, "r²SCAN-D4": 10.54, "B2GP-PLYP-D3(BJ)": 10.76, "CCSD(T)": 10.87}, {"member": "e⁻ + SiCl2(OH)2 → SiCl2(OH)⁺ + OH + 2 e⁻ (X = OH, hydroxo)", "ωB97M-V": 13.08, "PBE0-D3(BJ)": 13.02, "r²SCAN-D4": 13.04, "B2GP-PLYP-D3(BJ)": 13.07, "CCSD(T)": 13.19}], "agreement": {"margin": 0.05, "all methods": {"on_each_member's_sign": {"agree": 9, "disagree": 0}, "on_each_pair's_order": {"agree": 32, "disagree": 2, "too_close_to_tell": 2}}, "PBE0-D3(BJ) against ωB97M-V": {"on_each_member's_sign": {"agree": 9, "disagree": 0}, "on_each_pair's_order": {"agree": 33, "disagree": 1, "too_close_to_tell": 2}, "mean_difference": -0.02, "mean_absolute_difference_as_percent_of_the_mean_size": 0.6, "mean_absolute_difference_in_changes_between_members_as_percent_of_their_mean_size": 6.3}, "r²SCAN-D4 against ωB97M-V": {"on_each_member's_sign": {"agree": 9, "disagree": 0}, "on_each_pair's_order": {"agree": 32, "disagree": 1, "too_close_to_tell": 3}, "mean_difference": -0.0689, "mean_absolute_difference_as_percent_of_the_mean_size": 1.0, "mean_absolute_difference_in_changes_between_members_as_percent_of_their_mean_size": 11.1}, "B2GP-PLYP-D3(BJ) against ωB97M-V": {"on_each_member's_sign": {"agree": 9, "disagree": 0}, "on_each_pair's_order": {"agree": 35, "disagree": 0, "too_close_to_tell": 1}, "mean_difference": -0.02, "mean_absolute_difference_as_percent_of_the_mean_size": 0.3, "mean_absolute_difference_in_changes_between_members_as_percent_of_their_mean_size": 2.8}, "CCSD(T) against ωB97M-V": {"on_each_member's_sign": {"agree": 9, "disagree": 0}, "on_each_pair's_order": {"agree": 36, "disagree": 0}, "mean_difference": 0.0778, "mean_absolute_difference_as_percent_of_the_mean_size": 0.7, "mean_absolute_difference_in_changes_between_members_as_percent_of_their_mean_size": 2.8}}}, {"quantity": "the threshold at 0 K of dissociative attachment, with the electron on what remains, in eV", "methods_and_checks": ["A threshold is the least energy that an electron has to bring for the parts at rest, with no barrier or resonance calculated, and a negative one means that the step gives out energy. Single points in PySCF, in a triple-zeta basis with diffuse functions (quadruple zeta for CCSD(T)), on ωB97X-D3(BJ) structures, with a shared spin–orbit shift and, unless the value is vertical, zero-point energy. A member may never have been made. Each ion has the lowest form that any start reached. Other isomers weren't searched for, and may lie lower. Thresholds of attachment aren't checked against measurements."], "members": [{"member": "e⁻ + SiH2Cl2 → SiHCl2⁻ + H (X = H)", "ωB97M-V": 1.48, "PBE0-D3(BJ)": 1.45, "r²SCAN-D4": 1.54, "B2GP-PLYP-D3(BJ)": 1.55, "CCSD(T)": 1.57}, {"member": "e⁻ + SiMe2Cl2 → SiMeCl2⁻ + CH3 (X = Me)", "ωB97M-V": 1.77, "PBE0-D3(BJ)": 1.78, "r²SCAN-D4": 1.69, "B2GP-PLYP-D3(BJ)": 1.78, "CCSD(T)": 1.77}, {"member": "e⁻ + SiEt2Cl2 → SiEtCl2⁻ + C2H5 (X = Et)", "ωB97M-V": 1.58, "PBE0-D3(BJ)": 1.58, "r²SCAN-D4": 1.47, "B2GP-PLYP-D3(BJ)": 1.62, "CCSD(T)": 1.62}, {"member": "e⁻ + SiF2Cl2 → SiFCl2⁻ + F (X = F)", "ωB97M-V": 3.86, "PBE0-D3(BJ)": 3.8, "r²SCAN-D4": 4.02, "B2GP-PLYP-D3(BJ)": 3.97, "CCSD(T)": 4.04}, {"member": "e⁻ + SiCl2Br2 → SiCl2Br⁻ + Br (X = Br)", "ωB97M-V": 0.76, "PBE0-D3(BJ)": 0.91, "r²SCAN-D4": 0.99, "B2GP-PLYP-D3(BJ)": 0.89, "CCSD(T)": 0.86}, {"member": "e⁻ + SiCl2I2 → SiCl2I⁻ + I (X = I)", "ωB97M-V": -0.2, "PBE0-D3(BJ)": 0.02, "r²SCAN-D4": 0.01, "B2GP-PLYP-D3(BJ)": -0.01, "CCSD(T)": -0.11}, {"member": "e⁻ + SiCl2(NH2)2 → SiCl2(NH2)⁻ + NH2 (X = NH2, amido)", "ωB97M-V": 2.48, "PBE0-D3(BJ)": 2.46, "r²SCAN-D4": 2.43, "B2GP-PLYP-D3(BJ)": 2.53, "CCSD(T)": 2.53}, {"member": "e⁻ + SiCl2(NMe2)2 → SiCl2(NMe2)⁻ + NMe2 (X = NMe2, dimethylamido)", "ωB97M-V": 1.85, "PBE0-D3(BJ)": 1.82, "r²SCAN-D4": 1.73, "B2GP-PLYP-D3(BJ)": 1.97, "CCSD(T)": 1.98}, {"member": "e⁻ + SiCl2(OH)2 → SiCl2(OH)⁻ + OH (X = OH, hydroxo)", "ωB97M-V": 3.0, "PBE0-D3(BJ)": 2.98, "r²SCAN-D4": 3.08, "B2GP-PLYP-D3(BJ)": 3.11, "CCSD(T)": 3.14}], "agreement": {"margin": 0.05, "all methods": {"on_each_member's_sign": {"agree": 8, "disagree": 0, "too_close_to_tell": 1}, "on_each_pair's_order": {"agree": 34, "disagree": 1, "too_close_to_tell": 1}}, "PBE0-D3(BJ) against ωB97M-V": {"on_each_member's_sign": {"agree": 8, "disagree": 0, "too_close_to_tell": 1}, "on_each_pair's_order": {"agree": 35, "disagree": 0, "too_close_to_tell": 1}, "mean_difference": 0.0244, "mean_absolute_difference_as_percent_of_the_mean_size": 3.2, "mean_absolute_difference_in_changes_between_members_as_percent_of_their_mean_size": 7.0}, "r²SCAN-D4 against ωB97M-V": {"on_each_member's_sign": {"agree": 8, "disagree": 0, "too_close_to_tell": 1}, "on_each_pair's_order": {"agree": 34, "disagree": 1, "too_close_to_tell": 1}, "mean_difference": 0.0422, "mean_absolute_difference_as_percent_of_the_mean_size": 6.5, "mean_absolute_difference_in_changes_between_members_as_percent_of_their_mean_size": 11.8}, "B2GP-PLYP-D3(BJ) against ωB97M-V": {"on_each_member's_sign": {"agree": 8, "disagree": 0, "too_close_to_tell": 1}, "on_each_pair's_order": {"agree": 36, "disagree": 0}, "mean_difference": 0.0922, "mean_absolute_difference_as_percent_of_the_mean_size": 4.9, "mean_absolute_difference_in_changes_between_members_as_percent_of_their_mean_size": 4.6}, "CCSD(T) against ωB97M-V": {"on_each_member's_sign": {"agree": 9, "disagree": 0}, "on_each_pair's_order": {"agree": 35, "disagree": 0, "too_close_to_tell": 1}, "mean_difference": 0.0911, "mean_absolute_difference_as_percent_of_the_mean_size": 4.8, "mean_absolute_difference_in_changes_between_members_as_percent_of_their_mean_size": 4.7}}}]}